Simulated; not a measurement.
{"formula": "BaSrAgBi", "space_group": "F-43m", "property": "band gap under pressure", "method": {"name": "r²SCAN+rVV10, from cells of slightly less and more volume with the shape and atoms relaxed, at 0 K", "program": "dft", "known_error": "In our tests of r²SCAN on nine mostly stiff crystals without moments, the gap's dE/d ln V was on average 1.0 eV from the measured one and its dE/dP 7 meV per GPa, though a soft crystal's error per GPa can be many times that."}, "notes": ["The slopes leave out spin–orbit coupling, which can change them."], "caution": "Some of these results are doubtful; see the notes after them.", "values": {"gap_slope_with_pressure_meV_per_GPa": -30.3, "gap_slope_with_log_volume_eV": 1.01, "least_direct_gap_slope_with_log_volume_eV": 0.89, "hydrostatic_bulk_modulus_GPa": 33.4}, "structure": {"cell": {"a": 8.171}, "sites": [["Ba", "4a", 0, 0, 0], ["Sr", "4b", 0.5, 0.5, 0.5], ["Ag", "4c", 0.25, 0.25, 0.25], ["Bi", "4d", 0.75, 0.75, 0.75]], "relaxed_in": "r²SCAN+rVV10", "starting_structure": "a calculated one from the Alexandria database"}, "ground_state": {"method": "r²SCAN+rVV10", "program": "dft", "energy_above_hull_meV_per_atom": 77, "band_gap_eV": 0.2, "band_gap_with_spin_orbit_eV": 0.14, "magnetic_order": "none"}, "notes_on_the_results": {"notes": ["With 1% less and more volume (steps of 0.01 in ln V), and the shape and atoms relaxed, the pressure changes by +0.34 and −0.33 GPa, which is a bulk modulus of 33.4 GPa.", "The r²SCAN+rVV10 gap changes by −10 meV when squeezed and by +10 meV when stretched, so dE/d ln V is 1.01 eV and dE/dP is −30.3 meV per GPa.", "The least direct gap changes by −9 meV when squeezed and by +9 meV when stretched, so its dE/d ln V is 0.89 eV and its dE/dP is −26.7 meV per GPa.", "A slope of under 1 eV in the volume is within the method's error, so even its sign is unsure.", "The remaining notes are on the crystal's structure and ground state.", "In r²SCAN+rVV10, a gap as narrow as this crystal's is often half the real one, or less."]}, "run_times": {"this_property": ["r²SCAN+rVV10 relaxation in a fixed cell, 3 runs (4 atoms, 7×7×7 k-mesh, 1 step): 8 to 10 s each on 4 vCPUs (AMD EPYC), summing to 27 s.", "r²SCAN+rVV10 single point with band energies, 3 runs (4 atoms, 6×6×6 k-mesh): from 9 s to 12 s (both of those: bands at 50 k-points) on 4 vCPUs (AMD EPYC), summing to 32 s.", "Together these used 3.9 vCPU-minutes."]}}